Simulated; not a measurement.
{"formula": "ScInS3", "space_group": "P2_1/m", "property": "Seebeck coefficient against doping and temperature", "of": {"carriers": "electrons"}, "method": {"name": "Boltzmann equation at a constant relaxation time, on HSE06's bands with spin–orbit coupling, as our own script fitted them to its levels and r²SCAN's", "program": "The DFT code and BoltzTraP2 26.3.1", "known_error": "In our only tests with gaps over 1 eV in r²SCAN, on three oxides and TiCoSb, whose gaps reach 2.2 eV, it fell short of all 14 measured coefficients, typically by a third. Our checks add no k-points between the lines that a note describes, so a value can occasionally be off by several times what they show, above all where many bands cross near an edge, as in a supercell."}, "notes": ["Each mass is that of one parabolic band with as many electrons and the same conductivity or Seebeck coefficient.", "The values without an axis are for grains of all orientations side by side. In so low a symmetry the axes are the conductivity's principal ones, which are found anew at each doping and temperature.", "While one sign of carrier conducts, the coefficient depends on how the relaxation time changes with energy, and not on its length. The second set of values has scattering in proportion to the density of states, which in doped crystals missed measurements by more, nearly always falling short, and sometimes had the wrong sign.", "The highest power factor is sought among the dopings of 10¹⁷ to 10²¹ per cm³ that give the coefficient the carriers' own sign, and leave the Fermi level within 0.5 eV of the gap.", "Doping only moves the Fermi level in the static crystal's bands, which is crude at 10²¹ per cm³. Phonon drag and polarons are left out, and whether the crystal can be so doped or so heated isn't calculated.", "The remaining notes are on the crystal's structure and ground state.", "The gap in r²SCAN+rVV10 is typically 20 to 30% too narrow, by our tests."], "caution": "The crystal's structure or ground state is in some doubt; see the notes after the results.", "structure": {"cell": {"a": 6.499, "b": 3.853, "c": 9.941, "beta": 99.94}, "sites": [["Sc", "2e", 0.0118, 0.25, 0.1623], ["In", "2e", 0.5109, 0.25, 0.702], ["S", "2e", 0.1509, 0.25, 0.7251], ["S", "2e", 0.3126, 0.25, 0.3809], ["S", "2e", 0.7738, 0.25, 0.9316]], "relaxed_in": "r²SCAN+rVV10", "starting_structure": "a calculated one from the Alexandria database"}, "values": {"net_doping_per_cm3": [1e+18, 1e+19, 1e+20, 1e+21], "seebeck_coefficient_microvolt_per_K": {"300 K": [-576, -380, -199, -69], "600 K": [-683, -486, -292, -120], "900 K": [-735, -537, -340, -154]}, "seebeck_coefficient_with_scattering_by_density_of_states_microvolt_per_K": {"300 K": [-503, -307, -129, -42], "600 K": [-612, -414, -225, -79], "900 K": [-673, -475, -281, -109]}, "seebeck_coefficient_by_axis_microvolt_per_K": {"best conducting": {"300 K": [-576, -379, -198, -69], "600 K": [-683, -485, -291, -122], "900 K": [-736, -538, -342, -156]}, "second": {"300 K": [-588, -392, -212, -74], "600 K": [-695, -497, -303, -125], "900 K": [-743, -544, -347, -157]}, "third": {"300 K": [-548, -352, -167, -35], "600 K": [-636, -438, -244, -72], "900 K": [-684, -485, -289, -105]}}, "conductivity_over_relaxation_time_1e18_per_ohm_m_s": {"300 K": [0.03, 0.3, 2.9, 25], "600 K": [0.027, 0.27, 2.7, 24], "900 K": [0.025, 0.25, 2.4, 22]}, "conductivity_over_relaxation_time_by_axis_1e18_per_ohm_m_s": {"best conducting": {"300 K": [0.051, 0.51, 4.9, 42], "600 K": [0.045, 0.45, 4.5, 40], "900 K": [0.041, 0.41, 4.1, 38]}, "second": {"300 K": [0.029, 0.29, 2.9, 29], "600 K": [0.029, 0.29, 2.9, 28], "900 K": [0.027, 0.27, 2.7, 26]}, "third": {"300 K": [0.011, 0.1, 0.93, 4.7], "600 K": [0.0069, 0.069, 0.65, 4.0], "900 K": [0.005, 0.049, 0.47, 3.3]}}, "fermi_level_above_the_conduction_band_bottom_eV": {"300 K": [-0.1, -0.04, 0.03, 0.16], "600 K": [-0.27, -0.15, -0.03, 0.14], "900 K": [-0.47, -0.29, -0.11, 0.12]}, "conductivity_mass_in_electron_masses": {"300 K": [0.93, 0.93, 0.96, 1.1], "600 K": [1.0, 1.0, 1.1, 1.2], "900 K": [1.1, 1.1, 1.2, 1.3]}, "seebeck_mass_in_electron_masses": {"300 K": [1.9, 1.9, 2.1, 2.4], "600 K": [2.2, 2.2, 2.2, 2.3], "900 K": [2.2, 2.2, 2.2, 2.1]}, "highest_power_factor_over_relaxation_time_1e10_W_per_m_K2_s": {"300 K": 14, "600 K": 36, "900 K": 53}, "doping_at_that_power_factor_per_cm3": {"300 K": 4e+20, "600 K": 7e+20, "900 K": 9e+20}, "seebeck_coefficient_at_that_power_factor_microvolt_per_K": {"300 K": -119, "600 K": -149, "900 K": -166}, "gap_of_these_bands_eV": 2.74}, "ground_state": {"method": "r²SCAN+rVV10", "program": "dft", "energy_above_hull_meV_per_atom": 77, "magnetic_order": "none"}, "notes_on_the_results": {"notes": ["The bands are r²SCAN's, corrected by a fit to HSE06's own levels at 51 k-points. Near the edges the fit misses a point that is left out of it by about 3 meV, on average.", "The bands have a gap of 2.74 eV, against a gap of 2.05 eV in r²SCAN with spin–orbit coupling.", "Within 0.3 eV of their bottom, the conduction bands have minima at a point near k = (0.5, 0.45, 0) (2 valleys), at Γ (one valley, 0.06 eV higher) and at Γ (one valley, 0.14 eV higher). Here k is in the reciprocal axes of the conventional cell. Valleys with a barrier of under 15 meV between them count as one. Where two bands cross, the interpolation can make the crossing look like a valley.", "The sums count the calculated bands' states within 1.2 eV of the band edges, with BoltzTraP2's limit on the Fermi function's argument (fd._FD_XMAX) set to 60. For the second set, our script finds the mean squared velocity at each energy in bins of 0.005 meV, on up to eight randomly shifted k-meshes.", "BoltzTraP2 interpolated the bands from 868 k-points that symmetry leaves distinct, and misses further points near the edges by about 1 meV. The crystal's lattice planes lie up to 9.8 Å apart, so each k-point near a band edge was put on a line of 12 across the zone, at right angles to those planes. As a check, the sums were repeated with lines of half as many, and with a Fourier series that is smoother from one line to the next, each time with other random shifts. That changes the given tables of Seebeck coefficients and conductivities by 1% or less, with a coefficient's size taken as at least 86 μV/K and at most 500.", "The remaining notes are on the crystal's structure and ground state.", "Another structure of this formula, one from Alexandria in space group Cmc2_1, lies 24 meV per atom below the crystal."]}, "run_times": {"this_property": ["r²SCAN single point, 2 runs (10 atoms): 7 s (36 k-points) and 16 s (168 k-points) on 4 vCPUs.", "r²SCAN single point with band energies (10 atoms, 36 k-points, bands at 101 k-points): 8 s on 16 vCPUs (AMD EPYC).", "r²SCAN single point with band energies, 2 runs (10 atoms, 36 k-points): 8 s (bands at 28 k-points) and 12 s (bands at 15 k-points) on 4 vCPUs.", "r²SCAN+SOC single point with band energies, 6 runs (10 atoms, 36 k-points): from 8 s (bands at 20 k-points) to 45 s (bands at 119 k-points) on 16 vCPUs, summing to 2.3 min.", "Gaussian-process model of a hybrid's correction to the bands, 3 runs: 2 s each on 4 vCPUs (AMD EPYC), summing to 6 s.", "HSE06+SOC single point with band energies, 2 runs (10 atoms, 18 k-points, light settings): 1.8 min (bands at 24 k-points) and 2.0 min (bands at 19 k-points) on 16 vCPUs (Intel Xeon).", "r²SCAN+SOC single point with band energies, 4 runs (10 atoms, 36 k-points): from 23 s (bands at 140 k-points) to 53 s (bands at 141 k-points) on 16 vCPUs (Intel Xeon), summing to 2.1 min.", "BoltzTraP2, band interpolation and Boltzmann transport, 3 runs (10 atoms, 12 bands): from 13 s (868 irreducible k-points) to 18 s (628 irreducible k-points) on 4 vCPUs, summing to 46 s.", "BoltzTraP2, band interpolation and search for valleys (10 atoms, 12 bands, 313 irreducible k-points): 3 s on 4 vCPUs (AMD EPYC).", "Together these used 2.3 vCPU-hours."]}}